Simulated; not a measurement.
{"formula": "Mg4InSn5", "space_group": "P4/mmm", "property": "surface energy and work function", "of": {"face": "(0 0 1)", "termination": "half a plane of In, with Sn at 2.60 Å beneath it as cut"}, "method": {"name": "r²SCAN on a slab", "program": "dft", "known_error": "In our r²SCAN tests, work functions were 0.2 eV too low on average and up to 0.7 (37 faces of 16 crystals), and five elements' mean surface energies within 21% of measurement; compounds' are untested."}, "notes": ["The surface stress is rough: in our test on one face of a metal, it went from 0.8 to 1.9 N/m with the mesh and the thickness.", "The cut leaves half of one plane on each side, and a face that ends in a whole plane can have very different values.", "The cut breaks 37.0 In–Sn (3.49 Å) and 9.2 In–In (3.29 Å) bonds per nm², for the two new faces together.", "The slab is bare and stoichiometric. A learned potential (PET-OMat) chose its cut and starting positions, from which r²SCAN relaxed it. A reconstruction may have been missed, and no other thickness was tried.", "The values leave out spin–orbit coupling.", "The remaining notes are on the crystal's structure and ground state.", "r²SCAN puts grey tin, the reference for Sn, about 0.1 eV per atom too far below white tin, the metal (against the real difference in Mehl et al., arXiv:2010.07168). So a metal's formation energy can be about 0.1 eV too high for each Sn atom, as our fit to measured intermetallics also finds, with a wide scatter. That changes its energy above the hull only where elemental Sn is a competing phase."], "caution": "Some of these results are doubtful; see the notes after them.", "structure": {"cell": {"a": 3.289, "c": 22.469}, "sites": [["Mg", "2g", 0, 0, 0.2113], ["Mg", "2g", 0, 0, 0.4041], ["In", "1a", 0, 0, 0], ["Sn", "1d", 0.5, 0.5, 0.5], ["Sn", "2h", 0.5, 0.5, 0.1158], ["Sn", "2h", 0.5, 0.5, 0.3077]], "relaxed_in": "r²SCAN", "starting_structure": "a calculated one from the Alexandria database", "slab": {"atoms": 20, "thickness_A": 22.5, "surface_cell": {"a": 3.29, "b": 6.58, "gamma": 90.0}}}, "values": {"surface_energy_J_per_m2": 0.29, "work_function_eV": 4.05, "tensile_surface_stress_averaged_over_directions_N_per_m": 1.2, "outer_atoms_move_out_from_slab_middle_A": {"In": -0.25}}, "ground_state": {"method": "r²SCAN", "program": "dft", "energy_above_hull_meV_per_atom": 119, "magnetic_order": "none"}, "notes_on_the_results": {"notes": ["The atoms of so soft a crystal can stay where the learned potential left them, with forces under the limit, so the outer atoms' moves are unsure.", "Another cut of this face gives 0.28 J/m², as the mean of its two sides."]}, "run_times": {"this_property": ["The learned potential PET-OMat, first guess at the structure, which DFT may not use (10 atoms): 9 s on 4 vCPUs (AMD EPYC).", "The learned potential PET-OMat, screening and relaxations of candidate slabs, 3 runs (at most 112 atoms): from 28 s (1 face) to 4.2 min (15 faces) on 16 vCPUs (AMD EPYC), summing to 5.8 min.", "r²SCAN relaxation in a fixed cell, 4 runs (cell with vacuum): from 7 s (10 atoms, 121 k-points, 4 steps) to 92 s (40 atoms, 22 k-points, 16 steps) on 16 vCPUs, summing to 3.4 min.", "r²SCAN single point (10 atoms, 289 k-points, cell with vacuum): 92 s on 4 vCPUs (Intel Xeon).", "r²SCAN single point, 7 runs: from 8 s (10 atoms, 867 k-points) to 1.7 min (40 atoms, 51 k-points, cell with vacuum) on 16 vCPUs, summing to 4.6 min.", "Together these used 3.8 vCPU-hours.", "These runs were for 4 cuts of its faces together."]}}